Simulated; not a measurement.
{"formula": "MgTiO(BO3)", "space_group": "P2_1/c", "property": "effective masses", "method": {"name": "r²SCAN+U without spin–orbit coupling or phonons, as the bare bands' conductivity masses, averaged over each edge's carriers at 300 K", "program": "The DFT code and BoltzTraP2 26.3.1"}, "notes": ["A carrier's mass is the harmonic mean over directions.", "The distance to the next band is the least at one k-point, among the states within 0.1 eV of the edge.", "The moments are held in their order, which a real crystal may have lost at 300 K. Another order, even of nearly the same energy, can halve or double a heavy mass.", "Values are capped at 50 mₑ. A heavier mass is only rough, and the interpolation's noise can make it far too light.", "These masses can depend strongly on the U, and with the same U two codes differed by a quarter in one of our tests. Real carriers in such a crystal may hop as small polarons, which are left out.", "The remaining notes are on the crystal's structure and ground state.", "r²SCAN+U can choose the wrong magnetic order, or give one to a crystal that really has none.", "A U can give moments to a compound with one d electron that really has none, as it does the metal SrVO₃, and VO₂, whose ions really pair.", "With a U, an order of the d orbitals can distort a crystal far more than it really does."], "caution": "Some of these results are doubtful; see the notes after them.", "structure": {"cell": {"a": 3.14, "b": 9.323, "c": 9.982, "beta": 108.22}, "sites": [["Mg", "4e", 0.0642, 0.0982, 0.3093], ["Ti", "4e", 0.3139, 0.6222, 0.569], ["B", "4e", 0.3801, 0.1667, 0.6258], ["O", "4e", 0.1308, 0.0001, 0.8856], ["O", "4e", 0.2555, 0.2349, 0.4931], ["O", "4e", 0.3789, 0.0233, 0.6337], ["O", "4e", 0.4957, 0.7489, 0.2529]], "relaxed_in": "r²SCAN+U (U = 1.4 eV on Ti)", "starting_structure": "a calculated one from the Open Quantum Materials Database"}, "values": {"electron_mass_mₑ": 5.5, "electron_masses_by_direction_mₑ": {"along a": 1.9, "along b": "over 50", "normal to the ab plane": "over 50"}, "electron_density_of_states_mass_mₑ": 11, "effective_density_of_conduction_states_at_300_K_per_cm3": 8.8e+20, "distance_to_the_next_conduction_band_of_its_spin_eV": 0.0, "hole_mass_mₑ": "over 50", "hole_masses_by_direction_mₑ": {"at 7° from the normal to the bc plane": 34, "at 7° from c": "over 50", "along b": "over 50"}, "hole_density_of_states_mass_mₑ": 25, "effective_density_of_valence_states_at_300_K_per_cm3": 3.2e+21, "distance_to_the_next_valence_band_of_its_spin_eV": 0.0}, "ground_state": {"method": "r²SCAN+U", "program": "dft", "energy_above_hull_meV_per_atom": 0, "magnetic_order": "antiferromagnetic"}, "notes_on_the_results": {"notes": ["Electrons: 1.89 mₑ along a, 100 along b and 170 normal to the ab plane, with a harmonic mean of 5.49. Their density-of-states mass, with all bands and valleys, is 10.7 mₑ. Two bands of one spin meet at the edge, to within 5 meV.", "Holes: 34.0 mₑ at 7° from the normal to the bc plane, 92 at 7° from c and 990 along b, with a harmonic mean of 73. Their density-of-states mass, with all bands and valleys, is 25.4 mₑ. At the edge's own wavevector, the next band of its spin lies 0.01 eV lower. Among the states within 0.1 eV of the edge, that vertical distance falls to zero.", "The magnetic cell is twice as large as the crystal's primitive cell. That folds the bands, so the next band can be the same one, brought from another wavevector.", "The remaining notes are on the crystal's structure and ground state.", "The crystal's relaxation began in space group Pnma with 28 atoms in the primitive cell, and didn't keep that symmetry."], "on_the_method": {"known_error": "We have no test on magnets or on bands as narrow as its electrons' and holes', whose masses depend strongly on the functional and the U, and whose real carriers often hop as small polarons."}}, "run_times": {"this_property": ["r²SCAN+U single point with band energies, 6 runs (56 atoms, 81 k-points, spin-polarised): from 66 s (bands at 2 k-points) to 8.3 min (bands at 320 k-points) on 16 vCPUs (AMD EPYC), summing to 25 min.", "BoltzTraP2, band interpolation and Boltzmann transport (56 atoms, 24 bands, 225 irreducible k-points): 7 s on 4 vCPUs (Intel Xeon).", "Together these used 6.6 vCPU-hours."]}}